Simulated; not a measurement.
{"reaction": "[CeF₃(H₂O)₅]⁺ ⇌ [CeF₃(OH)(H₂O)₃] + H₂O + H⁺", "what": "Loss of a proton from Ce(IV) with 3 × fluoride, at a net charge of +1", "ligand": {"name": "fluoride", "as_a_neutral_molecule": "HF", "SMILES_without_its_movable_protons,_and_with_its_donors_numbered": "[F-:1]"}, "about": "An equilibrium in water at 25 °C and infinite dilution, of the sort that decides what wet etches, cleans and polishes dissolve and keep in solution. A complex here has one central atom, and is given in its lowest form found, with whatever number of bound waters that has. Ions and ligands are crossed to fill series, so many of these species would really precipitate, polymerise or react further, or form too slowly to be seen, and none of that is considered.", "series": ["Loss of a proton from M(IV) with 3 × fluoride, at a net charge of +1", "Loss of a proton from Ce(IV) with 3 × L, at a net charge of +1", "Loss of a proton from Ce(IV) with n × fluoride, at a net charge of +4 − n", "Loss of a proton from Ce(IV) with 3 × fluoride, at a net charge of q"], "method": {"solvent": "There are two models of the water, both inside a continuum. The fuller one gives each solute 12 explicit outer waters, beyond any that are bound to its centre. The other has no outer waters. The continuum has no hydrogen bonds, and hydrates small or highly charged ions too weakly, so without outer waters a reaction that neutralises charge is often too favourable by many powers of ten.", "structures": "The learned potential OrbMol-v2, with a cheap continuum and corrections from DFT, searched the number of bound waters, the donors, the protons' places, the shape and the conformation. The lowest forms were then relaxed in B3LYP-D4 by PySCF, in C-PCM water with SMD's radii, with def2-SVP on H to F, def2-TZVP on heavier atoms (less the main groups' f functions), and diffuse functions on N, chalcogens and halogens. They were ranked by their free energy in ωB97M-V, the main method, less 8 kJ/mol for each bound water, which is our estimate of its gain from outer waters. The lowest was given outer waters, as were any close second and any likely form with one or two more bound waters, which may last only among outer ones. The lowest of those was then taken, by that method and the potential's vibrations, or by DFT's own where those were in doubt. It's used in every method. The model with no outer waters uses the form from which that cluster was begun, which needn't be its own lowest. Except under its clusters, a species is described below as it is with no outer waters.", "outer_waters": "The learned potential searched about 250 arrangements of the outer waters on that form, and B3LYP-D4 relaxed the whole of the likeliest cluster in which the solute keeps its protons and ligands. Its vibrations are from one-sided differences of DFT's forces, less the potential's estimate of their anharmonic error. A solute X has the chemical potential of X(H₂O)₁₂, less that of (H₂O)₁₂ at a twelfth of the liquid's concentration. One minimum so stands for the liquid's many arrangements. Bound waters may come off as it relaxes, which leaves more than 12 outer ones, and those further ones are subtracted at water's own chemical potential. The solute's conformation isn't searched again among the waters, so it may keep an inner hydrogen bond that they would really open. A free ligand, or an ion with only water's ligands, usually has the mean of two or three independent searches. Any CCSD(T) value with outer waters is ωB97M-V's, plus what CCSD(T) changes in the reaction without them, in which each proton is for this counted as H₃O⁺ less H₂O. There is none if a species has another form among the waters.", "free_energies": "All methods share the terms for nuclear motion: a rigid rotor with B3LYP-D4's unscaled harmonic vibrations, from differences of its forces, with Grimme's free-rotor entropy for modes under about 100 cm⁻¹. Small imaginary wavenumbers, which waters' nearly free turns often give, count as real. The terms include the spin's multiplicity and the symmetry number, which for a complex and its clusters is that of its donors on the nearest ideal polyhedron, halved if it's chiral and its ligand isn't. A linear complex has the whole molecule's, if that is larger. Other forms, conformers and orbital degeneracy aren't counted. Solutes are at 1 mol/L, and water is the pure liquid.", "stand_ins": "So it searched again, with a closed-shell element standing in for the centre, for the forms and outer waters of [CeF₃(H₂O)₅]⁺, and for the forms and outer waters of [CeF₃(OH)(H₂O)₃]. DFT relaxed both results with the real element, and the second was taken if it was clearly lower or a new form.", "energies": "Final energies are single points by PySCF, in the def2-TZVPD basis with density fitting, in SMD's continuum of water at 25 °C, with SMD18's radii for Br and I and at least 2 Å for each metal. Elements past Kr have def2's scalar-relativistic core potentials, and there is no other relativity, no spin–orbit coupling and no counterpoise correction. The second continuum is C-PCM, with 1.2 times the van der Waals radii (1.32 Å for H, and at least 2.4 Å for metals) and no surface tensions. The values in a vacuum are on the same structures. There most ions with two or more negative charges don't bind their last electrons, which only the basis holds in. Ce has def2-TZVP, with no diffuse functions.", "water": "With outer waters, a water molecule's chemical potential is the step from (H₂O)₁₂ to (H₂O)₁₃, by the means of about 16 searches of each. Without them, it's that of one molecule in the continuum, at 55.34 mol/L.", "protons": "With outer waters, the proton's chemical potential is calculated, as the step from (H₂O)₁₂ to H⁺(H₂O)₁₂. Without them it isn't calculated: its hydration free energy is −1112.5 kJ/mol, which Tissandier and colleagues derived from measurements (as given by Kelly, Cramer and Truhlar, J. Phys. Chem. B 111, 408).", "properties": "Charges, spins and Wiberg's bond orders are of ωB97M-V's orbitals in SMD, in intrinsic atomic orbitals that are built on the free atoms' Hartree–Fock orbitals. The frontier levels are that calculation's too, where the lowest empty one is often a diffuse state, and the dipole is about the centre of mass.", "tests": "Of 464 species that were searched again with twice the starts, 13 came out over 14 kJ/mol lower with outer waters, which is 2.5 powers of ten in a constant, and 13 as much higher. The largest fall was 25 kJ/mol. Of 925 searches of outer waters on ions that had several, 1 ended over 25 kJ/mol above their middle one, or the lower of two. Such a stray is left out, but wouldn't be noticed in a complex with a ligand, which nearly always has only one. In 189 reactions with no outer waters, ωB97M-V/def2-QZVPPD was 2.9 kJ/mol from the main method on average (4.2% of their free energies' mean size). In 189 reactions with no outer waters, ωB97M-V by Psi4 was 0.9 kJ/mol from the main method on average (1.3% of their free energies' mean size).", "runs": "The runs below include those on rival forms, whose warnings needn't apply to the forms that are used."}, "results": [{"model": "with 12 outer waters", "equation": "[CeF₃(H₂O)₅]⁺ ⇌ [CeF₃(OH)(H₂O)₃] + H₂O + H⁺", "known_error": "Against 183 pKa values of complexes and oxoacids that were measured, or follow from measured constants, ωB97M-V's values with 12 outer waters were 1.6 powers of ten off on average (26% of their mean size), with a mean error of −0.3. The other methods' average misses were: PBE0-D3(BJ) 2.2, r²SCAN-D4 2.6, CCSD(T) 2.1 (on 81). Between like-charged cases that differ only in the ion or the ligand, the 1548 changes were off by 55% of their measured mean size, and 90% of the 1221 of a power of ten or more had the right sign. Within one oxidation state, the 563 changes were off by 80% of their measured mean size, and 85% of the 362 of a power of ten or more had the right sign. The check of ωB97M-V, whose marks were 2 powers of ten, 50% and 85%, was missed. For the 50 with this case's charges, the mean error was −0.1, with a standard deviation of 2.5. Too few have this ion or this ligand to give an error for those.", "scatter": "Independent searches of one solute's outer waters scatter by about 6 kJ/mol, which here is a standard deviation of about 1.4 in the value.", "pKa": {"ωB97M-V": 4.3, "PBE0-D3(BJ)": 0.6, "r²SCAN-D4": 1.7}, "agreement": "The 3 methods agree in sign, and span 3.7, or 86% of ωB97M-V's value. They share the structures and the model of the water, whose errors aren't in that spread."}, {"model": "with no outer waters", "equation": "[CeF₃(H₂O)₅]⁺ ⇌ [CeF₃(OH)(H₂O)₃] + H₂O + H⁺", "known_error": "Against 184 pKa values of complexes and oxoacids that were measured, or follow from measured constants, ωB97M-V's values with no outer waters were 3.7 powers of ten off on average (61% of their mean size), with a mean error of −1.6. The other methods' average misses were: PBE0-D3(BJ) 3.7, r²SCAN-D4 3.6, LC-ωPBE-D3(BJ) 3.8, CCSD(T) 4.3 (on 98). Between like-charged cases that differ only in the ion or the ligand, the 1583 changes were off by 91% of their measured mean size, and 87% of the 1256 of a power of ten or more had the right sign. Within one oxidation state, the 564 changes were off by 118% of their measured mean size, and 85% of the 363 of a power of ten or more had the right sign. The check of ωB97M-V, whose marks were 2 powers of ten, 50% and 85%, was missed. For the 50 with this case's charges, the mean error was −2.6, with a standard deviation of 3.1. Too few have this ion or this ligand to give an error for those.", "pKa": {"ωB97M-V": 2.3, "PBE0-D3(BJ)": 3.4, "r²SCAN-D4": 3.3, "LC-ωPBE-D3(BJ)": 3.2}, "agreement": "The 4 methods agree in sign, and span 1.1, or 48% of ωB97M-V's value. They share the structures and the model of the water, whose errors aren't in that spread.", "in_another_continuum": {"ωB97M-V in C-PCM": -0.3}}], "free_energy's_parts_kJ_per_mol": {"ωB97M-V energy in a vacuum": 1008.0, "ωB97M-V SMD solvation": 200.5, "the protons' cited hydration": -1112.5, "B3LYP-D4 nuclear motion, with spin and symmetry": -83.1, "total with no outer waters": 12.9, "ωB97M-V change to the model with outer waters": 11.8, "total with 12 outer waters": 24.7}, "species": [{"species": "[CeF₃(H₂O)₅]⁺", "spin": "singlet", "coordination_number": 8, "shape": "dodecahedral", "bonds_to_the_centre": [{"donor": "F", "B3LYP-D4_lengths_Å": [2.102, 2.109, 2.11], "ωB97M-V_bond_orders": [0.94, 0.94, 0.93]}, {"donor": "H₂O", "B3LYP-D4_lengths_Å": [2.541, 2.543, 2.569, 2.57, 2.573], "ωB97M-V_bond_orders": [0.33, 0.33, 0.32, 0.31, 0.31]}], "ωB97M-V_charges_e": {"Ce": 1.42, "F, on average": -0.45, "H₂O, on average": 0.18}, "most_positive_proton": {"on": "O", "ωB97M-V_charge_e": 0.432, "B3LYP-D4_bond_length_Å": 0.971}, "ωB97M-V_levels_eV": {"highest filled": -12.138, "lowest empty": -1.77}, "ωB97M-V_dipole_D": 11.75, "ωB97M-V_SMD_solvation_energy_kJ_per_mol": -421.8, "B3LYP-D4_zero_point_energy_kJ_per_mol": 326.0, "symmetry_number": 1, "searched": {"relaxations by the learned potential": 528, "constitutions ranked by DFT": 27, "forms that DFT began to relax": 19}, "other_forms": [{"form": "[CeF₃(H₂O)₆]⁺", "spin": "singlet", "shape": "tricapped trigonal prismatic", "donors": {"F": 3, "H₂O": 6}, "free_energy_above_it_with_no_outer_waters_kJ_per_mol": {"ωB97M-V": 16.5, "PBE0-D3(BJ)": 22.6, "r²SCAN-D4": 13.1, "LC-ωPBE-D3(BJ)": 24.7}}, {"form": "[CeF₃(H₂O)₄]⁺", "spin": "singlet", "shape": "pentagonal bipyramidal", "donors": {"F": 3, "H₂O": 4}, "free_energy_above_it_with_no_outer_waters_kJ_per_mol": {"ωB97M-V": 1.9, "PBE0-D3(BJ)": -4.0, "r²SCAN-D4": 3.9, "LC-ωPBE-D3(BJ)": -7.8}}], "B3LYP-D4_harmonic_wavenumbers_cm⁻¹": "52i 51 66 77 83 90 103 108 112 126 133 135 137 150 160 162 187 210 216 222 236 246 259 287 307 358 373 394 423 430 456 465 470 474 486 547 1553 1566 1570 1570 1573 3741 3747 3750 3753 3754 3823 3824 3829 3833 3834", "B3LYP-D4_atoms_Å": "Ce 0.000 0.000 0.000; F -0.068 -1.213 -1.724; F 0.239 -0.059 2.095; F 1.679 1.203 -0.390; O -0.864 2.216 0.981; O -0.711 1.564 -1.911; O -0.907 -2.272 0.787; O 2.023 -1.529 0.194; O -2.535 -0.098 -0.140; H 1.778 -2.445 0.409; H -1.199 2.150 1.890; H -0.892 -2.989 0.134; H -2.985 0.718 0.135; H -1.625 1.425 -2.210; H -0.646 2.513 -1.719; H -0.498 -2.639 1.587; H -2.903 -0.804 0.416; H -1.557 2.675 0.480; H 2.671 -1.273 0.870", "forms_compared_with_outer_waters": {"about": "Each is from its own search, and as DFT left it. Their free energies are by ωB97M-V and the learned potential's vibrations, and are unsure by about 10 kJ/mol. ", "forms": [{"form": "[CeF₃(H₂O)₅]⁺", "spin": "singlet", "shape": "dodecahedral", "donors": {"F": 3, "H₂O": 5}, "free_energy_kJ_per_mol": 0}, {"form": "[CeF₃(H₂O)₆]⁺", "spin": "singlet", "shape": "tricapped trigonal prismatic", "donors": {"F": 3, "H₂O": 6}, "free_energy_kJ_per_mol": 26}]}, "its_clusters_with_outer_waters": [{"hydrogen_bonds_given_to_the_outer_waters": 10, "hydrogen_bonds_taken_from_them": 4, "ωB97M-V_charge_on_them_e": 0.45, "B3LYP-D4_bonds_to_the_centre_Å": {"F": [2.102, 2.153, 2.154], "H₂O": [2.5, 2.534, 2.536, 2.542, 2.6]}, "ωB97M-V_chemical_potential_less_that_with_no_outer_waters_kJ_per_mol": -6.8}], "the_first_cluster's_B3LYP-D4_atoms_Å": "Ce 0.000 0.000 0.000; F 0.322 -0.733 -1.999; F -0.162 -0.602 2.062; F 1.984 0.694 0.020; O -0.122 2.058 1.414; O -0.121 1.927 -1.654; O -1.597 -2.051 -0.038; O 1.342 -2.129 0.312; O -2.411 0.749 -0.218; H 1.334 -2.721 -0.483; H -0.841 2.064 2.091; H -1.594 -2.433 -0.954; H -2.667 1.656 0.094; H -0.823 1.712 -2.301; H -0.387 2.788 -1.243; H -1.231 -2.751 0.562; H -3.069 0.137 0.192; H -0.255 2.885 0.891; H 0.883 -2.665 0.995; O -2.268 2.125 3.159; H -2.476 1.174 3.337; H -2.197 2.557 4.023; O 1.170 -3.918 -1.772; H 0.270 -3.811 -2.137; H 1.196 -4.824 -1.428; O -2.538 -0.613 3.317; H -3.173 -0.816 2.594; H -1.663 -0.626 2.866; O -2.509 0.929 -2.961; H -2.615 0.837 -1.984; H -3.104 1.651 -3.215; O -1.803 -3.216 4.074; H -2.177 -2.318 3.912; H -2.572 -3.791 4.204; O -3.194 3.145 0.805; H -3.011 2.885 1.740; H -4.141 3.346 0.756; O -1.307 -2.767 -2.640; H -0.703 -1.994 -2.638; H -2.096 -2.454 -3.147; O -0.450 -3.732 1.758; H -0.431 -4.688 1.603; H -0.929 -3.601 2.616; O -0.838 4.099 -0.236; H -1.771 4.027 0.059; H -0.597 5.054 -0.280; O -3.374 -1.514 -3.953; H -4.256 -1.685 -3.589; H -3.130 -0.615 -3.622; O -3.925 -1.173 0.975; H -4.777 -1.527 0.677; H -3.220 -1.735 0.570; O -0.033 6.718 -0.393; H -0.295 7.262 0.367; H -0.392 7.188 -1.162"}, {"species": "[CeF₃(OH)(H₂O)₃]", "spin": "singlet", "coordination_number": 7, "shape": "pentagonal bipyramidal", "opposite_each_other": ["F and OH"], "bonds_to_the_centre": [{"donor": "F", "B3LYP-D4_lengths_Å": [2.142, 2.155, 2.155], "ωB97M-V_bond_orders": [0.87, 0.82, 0.82]}, {"donor": "OH", "B3LYP-D4_lengths_Å": [2.144], "ωB97M-V_bond_orders": [1.09]}, {"donor": "H₂O", "B3LYP-D4_lengths_Å": [2.547, 2.593, 2.597], "ωB97M-V_bond_orders": [0.32, 0.29, 0.29]}], "ωB97M-V_charges_e": {"Ce": 1.36, "F, on average": -0.51, "OH": -0.34, "H₂O, on average": 0.17}, "most_positive_proton": {"on": "O", "ωB97M-V_charge_e": 0.43, "B3LYP-D4_bond_length_Å": 0.971}, "ωB97M-V_levels_eV": {"highest filled": -11.078, "lowest empty": -0.812}, "ωB97M-V_dipole_D": 9.46, "ωB97M-V_SMD_solvation_energy_kJ_per_mol": -190.4, "B3LYP-D4_zero_point_energy_kJ_per_mol": 227.5, "symmetry_number": 1, "searched": {"relaxations by the learned potential": 528, "constitutions ranked by DFT": 28, "forms that DFT began to relax": 20}, "other_forms": [{"form": "[CeF₃(OH)(H₂O)₂]", "spin": "singlet", "shape": "octahedral", "donors": {"F": 3, "H₂O": 2, "OH": 1}, "free_energy_above_it_with_no_outer_waters_kJ_per_mol": {"ωB97M-V": -3.8, "PBE0-D3(BJ)": -10.3, "r²SCAN-D4": -1.3, "LC-ωPBE-D3(BJ)": -11.3}}, {"form": "[CeF₃(OH)(H₂O)]", "spin": "singlet", "shape": "trigonal bipyramidal", "donors": {"F": 3, "H₂O": 1, "OH": 1}, "free_energy_above_it_with_no_outer_waters_kJ_per_mol": {"ωB97M-V": 5.7, "PBE0-D3(BJ)": -4.9, "r²SCAN-D4": 10.8, "LC-ωPBE-D3(BJ)": -5.1}}], "B3LYP-D4_harmonic_wavenumbers_cm⁻¹": "44i 34 44 70 75 97 108 115 122 126 134 144 174 182 190 210 227 234 273 295 322 372 395 417 431 445 470 489 530 1561 1564 1599 3755 3757 3760 3769 3833 3838 3838", "B3LYP-D4_atoms_Å": "Ce 0.000 0.000 0.000; F 1.902 0.092 1.009; F -1.100 -0.851 -1.646; F -0.474 -1.748 1.145; O 0.441 1.837 -1.014; O 1.668 -1.251 -1.463; O -0.415 1.257 2.230; O -2.433 0.899 0.134; H -1.089 1.954 2.268; H 1.460 -1.321 -2.408; H -2.881 0.820 -0.723; H -0.112 2.084 -1.774; H 0.389 1.657 2.596; H -2.545 1.826 0.397; H 2.596 -0.973 -1.416", "forms_compared_with_outer_waters": {"about": "Each is from its own search, and as DFT left it. Their free energies are by ωB97M-V and the learned potential's vibrations, and are unsure by about 10 kJ/mol. ", "forms": [{"form": "[CeF₃(OH)(H₂O)₃]", "spin": "singlet", "shape": "capped trigonal prismatic", "donors": {"F": 3, "OH": 1, "H₂O": 3}, "free_energy_kJ_per_mol": 0}, {"form": "[CeF₃(OH)(H₂O)₂]", "spin": "singlet", "shape": "octahedral", "donors": {"F": 3, "H₂O": 2, "OH": 1}, "free_energy_kJ_per_mol": 35}, {"form": "[CeF₃(OH)(H₂O)₃]", "spin": "singlet", "shape": "pentagonal bipyramidal", "donors": {"F": 3, "OH": 1, "H₂O": 3}, "free_energy_kJ_per_mol": 42}]}, "its_clusters_with_outer_waters": [{"hydrogen_bonds_given_to_the_outer_waters": 7, "hydrogen_bonds_taken_from_them": 4, "ωB97M-V_charge_on_them_e": 0.2, "B3LYP-D4_bonds_to_the_centre_Å": {"F": [2.136, 2.187, 2.2], "OH": [2.194], "H₂O": [2.487, 2.516, 2.519]}, "ωB97M-V_chemical_potential_less_that_with_no_outer_waters_kJ_per_mol": -11.1}], "the_first_cluster's_B3LYP-D4_atoms_Å": "Ce 0.000 0.000 0.000; F 1.826 -0.023 1.202; F -1.021 -1.365 -1.391; F -0.714 -1.382 1.464; O 0.599 1.721 -1.222; O 1.703 -1.193 -1.364; O -0.427 1.687 1.821; O -2.306 0.919 -0.411; H -1.155 2.311 1.598; H 1.442 -1.253 -2.314; H -2.544 0.936 -1.371; H 0.335 1.655 -2.171; H 0.331 2.274 2.088; H -2.439 1.838 -0.079; H 2.623 -0.819 -1.369; O 1.577 3.364 2.549; H 2.382 2.951 2.139; H 1.453 4.201 2.077; O -0.204 1.359 -3.904; H 0.260 0.490 -3.916; H -1.130 1.166 -3.627; O -0.131 4.281 -0.692; H 0.176 3.351 -0.863; H 0.546 4.667 -0.115; O 4.191 -0.094 -1.453; H 3.939 0.861 -1.499; H 4.612 -0.289 -2.303; O -0.974 -1.925 -5.566; H -1.652 -1.951 -4.853; H -1.084 -1.043 -5.988; O 3.185 2.439 -1.303; H 2.212 2.218 -1.308; H 3.305 3.174 -1.922; O 1.103 -1.107 -4.034; H 0.401 -1.522 -4.604; H 1.905 -1.086 -4.578; O -2.814 0.872 -3.099; H -3.546 1.357 -3.509; H -2.963 -0.084 -3.302; O -2.268 3.407 0.701; H -2.920 4.055 1.003; H -1.562 3.899 0.205; O -2.669 -1.825 -3.376; H -2.066 -1.775 -2.592; H -3.367 -2.455 -3.143; O 3.615 1.978 1.404; H 3.048 1.174 1.371; H 3.606 2.286 0.471; O -1.099 0.723 -6.526; H -0.719 1.101 -5.701; H -0.442 0.908 -7.214"}], "run_times": ["a search by a learned potential (OrbMol-v2, with a cheap continuum), with single points by B3LYP-D4 in C-PCM water in PySCF, 3 runs (3 to 22 atoms): 18 to 429 s each on 8 vCPUs (AMD EPYC).", "relaxation of the likeliest forms by B3LYP-D4 in C-PCM water, in PySCF, 7 runs (10 to 22 atoms): 88 to 1,763 s each on 8 vCPUs (AMD EPYC, Intel Xeon).", "a search by a learned potential (OrbMol-v2, with a cheap continuum), with single points and forces by B3LYP-D4 in C-PCM water in PySCF, 2 runs (21 to 22 atoms): 392 to 558 s each on 8 vCPUs (AMD EPYC, Intel Xeon).", "a search by a learned potential (OrbMol-v2, with a cheap continuum and a closed-shell stand-in for the centre), with single points and forces by B3LYP-D4 in C-PCM water in PySCF, 2 runs (21 to 22 atoms): 586 to 679 s each on 8 vCPUs (AMD EPYC, Intel Xeon).", "relaxation of the likeliest forms by B3LYP-D4 in C-PCM water, in PySCF (3 atoms): 17 s on 4 vCPUs (AMD EPYC).", "vibrations by B3LYP-D4 in C-PCM water, in PySCF, 2 runs (3 to 9 atoms): 5 to 407 s each on 4 vCPUs (AMD EPYC, Intel Xeon).", "def2-TZVPD single points in PySCF, in four functionals in SMD water, and in ωB97M-V also in C-PCM and a vacuum, 12 runs (3 to 22 atoms): 11 to 1,033 s each on 4 vCPUs (AMD EPYC, Intel Xeon).", "vibrations by B3LYP-D4 in C-PCM water, in PySCF, 6 runs (12 to 22 atoms): 209 to 1,064 s each on 16 vCPUs (AMD EPYC).", "a search of outer waters by a learned potential (OrbMol-v2, with a cheap continuum), 5 runs (48 to 58 atoms): 657 to 890 s each on 32 vCPUs (AMD EPYC, Intel Xeon).", "relaxation with outer waters by B3LYP-D4 in C-PCM water, in PySCF, 6 runs (48 to 55 atoms): 998 to 2,446 s each on 16 vCPUs (AMD EPYC, Intel Xeon).", "a search of outer waters by a learned potential (OrbMol-v2, with a cheap continuum), with a closed-shell stand-in for the centre, 5 runs (48 to 58 atoms): 846 to 1,625 s each on 32 vCPUs (AMD EPYC, Intel Xeon).", "def2-TZVPD single points in PySCF, in three functionals in SMD water, 4 runs (51 to 58 atoms): 977 to 1,561 s each on 32 vCPUs (AMD EPYC, Intel Xeon).", "relaxation with outer waters by B3LYP-D4 in C-PCM water, in PySCF, 4 runs (57 to 58 atoms): 1,010 to 1,792 s each on 32 vCPUs (Intel Xeon).", "vibrations with outer waters by B3LYP-D4 in C-PCM water, in PySCF, 5 runs (51 to 55 atoms): 2,192 to 2,878 s each on 32 vCPUs (AMD EPYC, Intel Xeon).", "a search for forms with more bound waters by a learned potential (OrbMol-v2, with a cheap continuum), with single points by B3LYP-D4 in C-PCM water in PySCF (21 atoms): 133 s on 8 vCPUs (AMD EPYC).", "def2-TZVPD single points in PySCF, in three functionals in SMD water (48 atoms): 1,089 s on 16 vCPUs (AMD EPYC)."]}